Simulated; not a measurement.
{"formula": "Rb2MnPdBr6", "space_group": "Fm-3m", "property": "magnetic ground state among collinear orders", "method": {"name": "r²SCAN+U+rVV10 (U = 1.7 eV on Mn)", "program": "dft", "known_error": "On oxides and halides with a U in our tests, it told rightly whether a magnet has a net moment or is an antiferromagnet in 158 of 184, missed measured ordered moments by 0.3 μB on average, and gave an order to 10 of 11 that really have none. Its competing phases and elements may have used any of our builds. Put on one zero, their energies agreed within 0.13 meV per atom in nine of ten, but about one magnetic run in fifty ended in another state."}, "notes": ["The moments are spins alone, and a site's is that within a sphere whose radius is about 0.4 of its atom's shortest bond."], "caution": "Some of these results are doubtful; see the notes after them.", "values": {"magnetic_order": "ferrimagnetic", "kind_of_order_is_decided_in_this_method": true, "net_moment_μB_per_formula_unit": 3.0, "magnetisation_T": 0.12, "site_moments_μB": {"Mn": 4.34, "Pd": -1.05, "Br": -0.07}, "list_of_orders": [{"order": "parallel spins on Mn with Pd opposed", "energy_meV_per_magnetic_atom": 0}, {"order": "spins opposed in 2/3 of the Mn–Mn pairs at 7.45 Å", "energy_meV_per_magnetic_atom": 31}, {"order": "spins opposed in 1/4 of the Mn–Mn pairs at 7.45 Å", "energy_meV_per_magnetic_atom": 40}, {"order": "spins opposed in 1/4 of the Mn–Mn pairs at 7.45 Å (1.0 μB on only half of the Pd)", "energy_meV_per_magnetic_atom": 70}]}, "structure": {"cell": {"a": 10.535}, "sites": [["Rb", "8c", 0.25, 0.25, 0.25], ["Mn", "4a", 0, 0, 0], ["Pd", "4b", 0.5, 0.5, 0.5], ["Br", "24e", 0.2492, 0, 0]], "relaxed_in": "r²SCAN+U+rVV10 (U = 1.7 eV on Mn)", "starting_structure": "a calculated one from the Alexandria database"}, "ground_state": {"method": "r²SCAN+U+rVV10", "program": "dft", "energy_above_hull_meV_per_atom": 46}, "notes_on_the_results": {"notes": ["By their coarse meshes of k-points, the list's energies can be several meV off.", "Spins are opposed in all of the Mn–Pd pairs at 5.27 Å and in none of the Mn–Mn pairs at 7.45 Å. The pairs that Br bridges at over 140° are Mn–Br–Pd at 5.27 Å (180°), all opposed.", "This is the lowest state found from 11 collinear starts. The list's distances and energies, per Mn or Pd atom, are from rougher runs with fewer k-points, on the structure relaxed from parallel spins. With the two compared states relaxed and with the full k-points, the best other state whose large spins aren't parallel lies 29 meV per Mn or Pd atom higher. The list leaves out further states, from +72 up. In the list, the state at +70 is a metal.", "The electrons with a U may settle in several states, and this is the lowest that a search found in this cell.", "The crystal has moments on Pd, which has no U, and in our tests on such compounds so narrow a gap in r²SCAN+U+rVV10 was typically a seventh of HSE06's."]}}